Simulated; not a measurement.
{"formula": "ThFe5", "space_group": "P6/mmm", "property": "surface energy and work function", "of": {"face": "(1 0 -1 1)", "termination": "half a plane of Fe, with Fe at 0.50 Å and ThFe2 at 1.50 Å beneath it as cut"}, "method": {"name": "r²SCAN on a slab", "program": "dft", "known_error": "In our r²SCAN tests on four faces of Fe and Ni, work functions were 0.25 to 1.0 eV too low, and Fe's mean surface energy matched measurement; other magnets' are untested."}, "notes": ["The slab was started in the crystal's magnetic order, and no other was tried at the face.", "The surface stress is rough: in our test on one face of a metal, it went from 0.8 to 1.9 N/m with the mesh and the thickness.", "The moments are sizes, for each element's outermost atoms, however deep those lie. Each is within a sphere whose radius is about 0.4 of its atom's shortest bond, so a change in that bond at the face changes the value by that alone.", "The cut leaves half of one plane on each side, and a face that ends in a whole plane can have very different values.", "The cut breaks 32.7 Fe–Fe (2.51 to 2.94 Å) and 26.1 Th–Fe (2.94 to 3.26 Å) bonds per nm², for the two new faces together.", "The slab is bare and stoichiometric. A learned potential (PET-OMat) chose its cut and starting positions, from which r²SCAN relaxed it. A reconstruction may have been missed, and no other thickness was tried.", "The values leave out spin–orbit coupling.", "The remaining notes are on the crystal's structure and ground state.", "r²SCAN puts the magnetic metals Cr, Fe and Co too low in energy beside many of their compounds, so one that has been made can seem unstable, most of all where that element is among its competing phases.", "r²SCAN can give a metal moments that are too large, or that the real one lacks, and can choose the wrong order."], "values": {"surface_energy_J_per_m2": 2.05, "work_function_eV": 3.87, "tensile_surface_stress_averaged_over_directions_N_per_m": 0.9, "outer_atoms_move_out_from_slab_middle_A": {"Fe": -0.2}, "moment_within_spheres_of_topmost_atoms_μB": {"Fe": 2.98, "Th": 0.38}, "their_moment_within_spheres_in_the_crystal_μB": {"Fe": 2.69, "Th": 0.4}}, "structure": {"cell": {"a": 5.097, "c": 4.07}, "sites": [["Th", "1a", 0, 0, 0], ["Fe", "2c", "1/3", "2/3", 0], ["Fe", "3g", 0.5, 0, 0.5]], "relaxed_in": "r²SCAN", "starting_structure": "a measured one from the Crystallography Open Database", "slab": {"atoms": 48, "thickness_A": 12.0, "surface_cell": {"a": 6.52, "b": 9.72, "gamma": 74.9}}}, "ground_state": {"method": "r²SCAN", "program": "dft", "energy_above_hull_meV_per_atom": 17, "magnetic_order": "ferromagnetic"}, "notes_on_the_results": {"notes": ["Another cut of this face gives 2.06 J/m², as the mean of its two sides.", "Another cut of this face gives 2.04 J/m², as the mean of its two sides."]}, "run_times": {"this_property": ["The learned potential PET-OMat, first guess at the structure, which DFT may not use (6 atoms): 11 s on 4 vCPUs (AMD EPYC).", "The learned potential PET-OMat, screening and relaxations of candidate slabs, 3 runs (at most 96 atoms): from 35 s (1 face) to 3.1 min (12 faces) on 16 vCPUs, summing to 4.4 min.", "r²SCAN relaxation in a fixed cell, 5 runs (spin-polarised, cell with vacuum): from 30 s (18 atoms, 64 k-points, 4 steps) to 6.3 min (48 atoms, 24 k-points, 5 steps) on 16 vCPUs (AMD EPYC), summing to 15 min.", "r²SCAN single point, 7 runs (spin-polarised): from 30 s (6 atoms, 2,662 k-points) to 8.9 min (48 atoms, 54 k-points, cell with vacuum) on 16 vCPUs (AMD EPYC), summing to 20 min.", "r²SCAN single point, 2 runs (6 atoms, spin-polarised): 30 s (1,936 k-points) and 1.9 min (2,310 k-points) on 4 vCPUs (AMD EPYC).", "Together these used 11 vCPU-hours.", "These runs were for 5 cuts of its faces together."]}}